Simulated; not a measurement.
{"formula": "Ca2PuO5", "space_group": "C2/c", "property": "magnetic ground state among collinear orders", "method": {"name": "r²SCAN+U (U = 1 eV on Pu)", "program": "dft", "known_error": "Our tests don't give its error for the magnetic order of a compound of Np or Pu, and it can choose the wrong order, or give one to a crystal that really has none."}, "notes": ["The moments are spins alone, and a site's is that within a sphere whose radius is about 0.4 of its atom's shortest bond.", "A label such as O2 counts that element's sites, in the structure's order.", "The values with spin–orbit coupling rest on a further run, with no atom moved and the spins started along c. All the others leave it out. A small change in an actinide's spin doesn't show that the coupling matters little.", "The moments on plutonium are the spins alone, without the orbital moment, which opposes the spin and is usually as large or larger. The real moments on plutonium, and their order, may be quite different, or they may vanish.", "With spin–orbit coupling a gap in r²SCAN+U is usually too narrow, so it needn't be nearer the real one than the gap without."], "caution": "Some of these results are doubtful; see the notes after them.", "values": {"magnetic_order": "antiferromagnetic", "kind_of_order_is_decided_in_this_method": true, "net_moment_μB_per_formula_unit": 0.0, "site_moments_μB": {"Pu": [2.03, -2.03], "O2": [0.1, -0.1], "O3": [0.1, -0.1]}, "with_spin_orbit": {"sizes_of_spin_moments_μB": {"Pu": 1.82}}, "without_it_on_the_same_k_points": {"sizes_of_spin_moments_μB": {"Pu": 2.03}}, "list_of_orders": [{"order": "the ground state's order (spins opposed in all of the Pu–Pu pairs at 3.97 Å, none at 5.61 Å, none at 6.25 Å and all at 6.58 Å)", "energy_meV_per_magnetic_atom": -2.9}, {"order": "spins opposed in all of the Pu–Pu pairs at 3.97 Å, none at 5.61 Å, all at 6.25 Å and none at 6.58 Å", "energy_meV_per_magnetic_atom": -2.3}, {"order": "spins opposed in all of the Pu–Pu pairs at 3.97 Å, all at 5.61 Å, half at 6.25 Å and half at 6.58 Å", "energy_meV_per_magnetic_atom": -2.1}, {"order": "spins opposed in half of the Pu–Pu pairs at 3.97 Å, none at 5.61 Å, half at 6.25 Å and none at 6.58 Å", "energy_meV_per_magnetic_atom": -1.1}, {"order": "parallel spins", "energy_meV_per_magnetic_atom": 0}]}, "structure": {"cell": {"a": 11.896, "b": 5.606, "c": 7.935, "beta": 114.99}, "sites": [["Ca", "8f", 0.1366, 0.4986, 0.2569], ["Pu", "4a", 0, 0, 0], ["O", "4e", 0, 0.1892, 0.25], ["O", "8f", 0.0706, 0.3086, 0.9598], ["O", "8f", 0.1664, 0.1406, 0.6444]], "relaxed_in": "r²SCAN+U (U = 1 eV on Pu)", "starting_structure": "a calculated one from the Alexandria database"}, "ground_state": {"method": "r²SCAN+U", "program": "dft", "energy_above_hull_meV_per_atom": 21}, "notes_on_the_results": {"notes": ["By their coarse meshes of k-points, the list's energies can be several meV off.", "Another structure of this formula, one built by analogy in space group P2_1/c, lies 21 meV per atom below the crystal.", "Spins are opposed in all of the Pu–Pu pairs at 3.97 Å and in none at 5.61 Å. The spins form alternating (1 0 −1) layers, 3.8 Å apart.", "This is the lowest state found from nine collinear starts. The list's distances and energies, per Pu, are from rougher runs with fewer k-points, on the structure relaxed from parallel spins. With the full k-points, and relaxed only where that promised a gain, this state lies 2.9 meV per Pu below parallel spins. Relaxing this order promised next to no gain, so its structure is the one to which the parallel start relaxed. The list leaves out further states, from −1.1 up.", "The electrons with a U may settle in several states, and this is the lowest that a search found in this cell.", "The ground state's band edges weren't searched for again with spin–orbit coupling, so its gap with that may be too wide."]}}